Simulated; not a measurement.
{"formula": "Sr5OS4", "space_group": "I4", "property": "effective masses", "method": {"name": "r²SCAN+rVV10 without spin–orbit coupling or phonons, as the bare bands' conductivity masses, averaged over each edge's carriers at 300 K", "program": "The DFT code and BoltzTraP2 26.3.1", "known_error": "In our tests against HSE06 with spin–orbit coupling, r²SCAN's mean masses were 8% off for the electrons of 12 semiconductors and 13% off for the holes of nine, which were mostly too light."}, "notes": ["A carrier's mass is the harmonic mean over directions.", "The distance to the next band is the least at one k-point, among the states within 0.1 eV of the edge.", "Spin–orbit coupling splits a degenerate valence top, and can make the holes' density-of-states mass lighter.", "Coordinates of k are in the reciprocal axes of the conventional cell.", "The remaining notes are on the crystal's structure and ground state.", "The gap in r²SCAN+rVV10 is typically 20 to 30% too narrow, by our tests."], "values": {"electron_mass_mₑ": 0.5, "electron_masses_by_direction_mₑ": {"in the ab plane": 0.54, "along c": 0.44}, "electron_density_of_states_mass_mₑ": 1.1, "effective_density_of_conduction_states_at_300_K_per_cm3": 2.8e+19, "conduction_bottom_at": "zone-boundary point k = (0.5, 0.5, 0)", "distance_to_the_next_conduction_band_eV": 0.49, "hole_mass_mₑ": 1.0, "hole_masses_by_direction_mₑ": {"in the ab plane": 0.79, "along c": 2.6}, "hole_density_of_states_mass_mₑ": 2.0, "effective_density_of_valence_states_at_300_K_per_cm3": 7.1e+19, "valence_top_at": "Γ", "distance_to_the_next_valence_band_eV": 0.0}, "structure": {"cell": {"a": 9.22, "c": 5.959}, "sites": [["Sr", "2a", 0, 0, 0], ["Sr", "8c", 0.0906, 0.2784, 0.4559], ["O", "2a", 0, 0, 0.415], ["S", "8c", 0.0955, 0.2992, 0.9536]], "relaxed_in": "r²SCAN+rVV10", "starting_structure": "a calculated one from the Alexandria database"}, "ground_state": {"method": "r²SCAN+rVV10", "program": "dft", "energy_above_hull_meV_per_atom": 81, "magnetic_order": "none"}, "notes_on_the_results": {"notes": ["Two bands meet at the valence top, to within 5 meV."]}, "run_times": {"this_property": ["r²SCAN+rVV10 single point with band energies (10 atoms, 45 k-points, bands at 42 k-points): 18 s on 4 vCPUs (AMD EPYC).", "r²SCAN+rVV10 single point with band energies, 5 runs (10 atoms, 45 k-points): from 9 s (bands at 155 k-points) to 18 s (bands at 320 k-points) on 16 vCPUs (AMD EPYC), summing to 71 s.", "BoltzTraP2, band interpolation and Boltzmann transport (10 atoms, 6 bands, 658 irreducible k-points): 24 s on 4 vCPUs (Intel Xeon).", "Together these used 22 vCPU-minutes."]}}